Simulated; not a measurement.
{"material": "amorphous SiO₂/largely crystalline HfO₂ with an oxide layer of 75% Ba and 25% Tb", "family": "dipole layers between amorphous silica and largely crystalline hafnia", "design": {"dopant": "Tb", "codopant": "Ba", "share": 75}, "added_cations_1e14_per_cm2": {"Ba": 5.44, "Tb": 1.81}, "method": "Learned potentials made this structure. NEP89 quenched the two films, and PET-MAD relaxed them, and then, with every mass set to 25 u, melted the middle of the stack at 5000 K, held it at 3200 K for 4.5 ps, cooled it to 1400 K in 9 ps and then to 100 K, and relaxed it. r²SCAN in our DFT code at 500 eV (PAW, Γ point, dipole correction) then relaxed it for up to 12 steps, towards 0.12 eV/Å. Atoms tagged 0 stayed where the potentials put them, and those tagged 2 moved as one body. The undoped stacks' and crystalline oxides' values were calculated beforehand in our DFT code, with the same PAW files. A threshold shift is the vacuum step of a blank, which is the same stack with a layer of HfO₂, less this stack's. The learned potential is poor for open 4f shells, so it melted Y in place of Tb, and only the DFT relaxation tells the two apart. There Tb is trivalent, with its 4f electrons held in the core, so their levels are left out of the gap.", "check_against_measurements": "This method missed its check: for six elements, differences between mean shifts were 0.32 V off, where 0.25 was allowed and predicting no change gives 0.44. That supports a large change's direction, and not its size. The other quantities are unchecked. No measured shift was compared for Ba. No measured shift was compared for Tb.", "limits": "There is no silicon channel, gate metal or fixed charge, and the layer was put at the interface by hand. The potentials have no explicit long-range electrostatics. PET-MAD's energies favour large dipoles more than r²SCAN's do, so it probably exaggerates differences between layers. The slab's free faces can set its gap. The melt's height is fixed by an assumed volume for each oxide, which the added thickness mostly repeats.", "note": "This is one small glass. Its step scatters from glass to glass by 0.6 to 1.2 V, depending on the layer, so only the mean of many is a prediction. A state's shares are as our DFT code divides it among the atoms, and another division would give other shares.", "caution": "Some of these results are doubtful; see the notes after them.", "zero_of_the_shifts": "The blank only adds HfO₂ to HfO₂, which should shift nothing, yet its vacuum step lies 0.26 ± 0.05 V from that of the stack with no layer, for an unknown cause. So the zero of these shifts is unsure by about that much, and those from the blank were mostly more negative than the measured ones.", "threshold_shift_of_all_cells_V": {"mean": -1.059, "standard_error": 0.084, "cells": 127, "mean_from_the_stack_with_no_layer": -0.798}, "r2SCAN": {"vacuum_step_hafnia_less_silica_eV": 0.843, "slab_gap_eV": 3.322, "highest_filled_state_shares": {"Si": 0.0, "O": 0.95, "Hf": 0.05, "Tb": 0.0, "Ba": 0.0}, "lowest_empty_state_shares": {"Si": 0.24, "O": 0.69, "Hf": 0.02, "Tb": 0.01, "Ba": 0.04}, "threshold_shift_V": -2.369, "largest_force_left_eV_per_angstrom": 0.09, "dopants": {"Ba": {"effective_coordination_number": 5.61, "oxygen_bond_angstrom": 2.726, "share_of_its_oxygens_on_Si": 0.47, "share_of_its_oxygens_on_Hf": 0.59}, "Tb": {"effective_coordination_number": 5.25, "oxygen_bond_angstrom": 2.25, "share_of_its_oxygens_on_Si": 0.2, "share_of_its_oxygens_on_Hf": 0.8}}, "Si_O_Si_bridges": 44, "oxygens_on_one_Si": 8, "O_O_bonds": 0}, "structure_from_the_learned_potentials": {"cell_angstrom": [10.5, 10.5, 30.0], "elements": "Si Si O O Si O Si O Si Si O O O O O O Si O O Si O O Si O O O O O Si O O O O Si O O Si Si O O Si O Si Si O O Si Si O O O O O O Si O O O O O O O Si O O Si O Si Si O O Si O O O Hf Hf O Hf Hf O Hf Hf O O O O O O Hf O O O O O O O O O Hf Hf O O O Hf Hf O O O Hf O O O O Hf O Hf O O Hf Hf O Hf Hf Hf Hf O O O O O Hf O Hf O O O O O Hf O O O Hf Tb Ba Ba O Ba Ba O Tb O O O O O Ba O O Ba", "tags": "10101111000111100010000110110000000110011110001110101001110001100001000111221222111212212211122122212112111212222121112212112121112222112121112211111111111111111", "positions_angstrom": [[9.252, 3.436, 11.596], [3.743, 7.962, 6.364], [7.477, 7.024, 12.813], [6.683, 7.696, 8.259], [8.917, 6.408, 12.242], [1.231, 7.712, 9.78], [7.487, 1.0, 11.483], [2.723, 5.638, 9.436], [7.82, 4.75, 7.417], [2.595, 2.684, 7.693], [5.491, 1.182, 6.53], [0.684, 9.987, 12.931], [5.577, 5.093, 12.693], [6.385, 1.376, 12.66], [9.733, 2.95, 13.039], [7.615, 5.301, 8.935], [2.109, 6.927, 8.673], [10.08, 1.79, 8.529], [6.111, 6.735, 10.656], [6.416, 6.373, 9.143], [4.412, 10.348, 8.492], [3.906, 3.559, 8.012], [4.159, 0.345, 6.956], [8.736, 0.248, 12.181], [6.648, 10.351, 10.615], [9.396, 4.462, 7.253], [4.236, 2.823, 12.841], [4.373, 0.98, 10.906], [6.806, 7.455, 6.647], [1.114, 6.364, 7.541], [6.284, 1.548, 9.026], [2.072, 2.208, 9.129], [2.573, 7.153, 5.512], [4.028, 4.717, 9.133], [5.128, 5.672, 8.48], [10.445, 3.559, 10.443], [10.121, 8.089, 9.779], [6.64, 1.864, 7.461], [7.368, 5.939, 6.391], [2.838, 4.939, 12.585], [0.196, 9.7, 14.521], [9.95, 6.562, 13.447], [10.264, 0.001, 11.692], [9.496, 8.738, 6.719], [3.752, 9.564, 6.064], [1.523, 3.654, 7.02], [4.701, 1.301, 12.488], [0.558, 2.215, 9.748], [4.463, 4.094, 10.552], [0.493, 5.216, 5.324], [10.117, 9.539, 10.434], [6.892, 3.44, 7.184], [0.438, 0.574, 15.352], [9.544, 8.254, 8.28], [1.056, 6.641, 5.949], [9.367, 7.105, 10.81], [0.602, 1.24, 11.064], [1.137, 8.453, 15.058], [3.296, 7.754, 7.928], [2.926, 1.389, 6.802], [8.011, 1.134, 7.064], [4.085, 0.322, 13.539], [4.219, 4.314, 12.153], [10.473, 7.84, 5.766], [5.292, 7.533, 6.031], [9.605, 1.288, 7.035], [10.063, 10.273, 6.654], [5.348, 0.45, 9.723], [0.107, 3.94, 6.316], [7.954, 8.522, 6.177], [10.096, 2.412, 5.927], [5.958, 6.65, 12.27], [9.536, 2.962, 16.276], [8.578, 0.759, 18.76], [1.951, 3.956, 22.859], [8.671, 0.455, 24.241], [1.926, 2.716, 19.213], [4.669, 7.461, 22.666], [3.424, 0.457, 24.251], [6.085, 2.207, 23.14], [7.046, 8.394, 16.383], [9.667, 1.074, 16.92], [1.986, 10.038, 19.456], [9.922, 3.96, 22.655], [0.843, 2.198, 20.955], [9.921, 0.458, 22.659], [4.72, 2.211, 24.617], [6.163, 9.105, 21.019], [4.67, 0.461, 22.663], [0.838, 5.707, 23.141], [1.625, 8.731, 18.03], [8.191, 8.575, 19.186], [8.739, 2.805, 20.479], [9.919, 7.459, 22.656], [1.95, 7.459, 22.861], [6.052, 6.876, 18.666], [9.968, 2.21, 24.615], [7.528, 9.208, 24.665], [7.528, 5.703, 24.67], [7.337, 9.897, 17.786], [6.085, 9.207, 23.143], [3.511, 3.963, 19.167], [5.258, 4.677, 16.706], [2.278, 2.208, 24.676], [10.068, 8.199, 18.661], [9.686, 1.102, 20.404], [5.664, 10.448, 18.581], [2.279, 9.208, 24.675], [0.242, 9.504, 20.317], [3.423, 7.458, 24.253], [7.2, 0.457, 22.849], [4.67, 3.965, 22.665], [1.95, 0.458, 22.863], [3.208, 1.159, 19.509], [0.837, 2.207, 23.144], [5.856, 1.865, 20.985], [5.973, 6.655, 16.734], [4.24, 7.532, 15.992], [9.969, 9.204, 24.615], [8.674, 7.454, 24.242], [9.819, 4.569, 20.61], [7.527, 2.205, 24.664], [4.95, 0.19, 20.441], [7.032, 7.307, 20.38], [0.836, 9.207, 23.144], [2.339, 7.456, 16.527], [7.2, 3.958, 22.85], [3.37, 9.226, 20.496], [2.912, 6.364, 18.104], [9.581, 9.354, 17.177], [7.197, 7.455, 22.857], [3.423, 3.957, 24.252], [9.969, 5.705, 24.612], [8.673, 3.955, 24.24], [0.886, 5.66, 21.082], [0.586, 1.131, 18.618], [4.72, 5.708, 24.627], [2.014, 3.145, 17.119], [2.277, 5.708, 24.672], [3.386, 4.643, 17.276], [0.332, 4.06, 18.959], [5.994, 5.778, 21.072], [4.722, 9.21, 24.621], [6.083, 5.705, 23.148], [0.227, 4.594, 16.928], [1.595, 2.541, 13.859], [3.371, 6.459, 20.621], [7.619, 5.832, 15.835], [7.468, 3.468, 14.749], [6.262, 9.48, 14.173], [10.301, 6.736, 17.286], [9.073, 7.432, 15.49], [7.765, 0.737, 16.29], [8.112, 2.398, 10.945], [4.896, 7.666, 12.834], [2.005, 5.551, 15.835], [9.161, 9.27, 14.42], [2.258, 7.34, 12.768], [8.537, 4.882, 11.812], [8.638, 6.041, 20.048], [6.342, 3.733, 19.559]]}, "structure_after_r2SCAN": {"cell_angstrom": [10.5, 10.5, 30.0], "elements": "Si Si O O Si O Si O Si Si O O O O O O Si O O Si O O Si O O O O O Si O O O O Si O O Si Si O O Si O Si Si O O Si Si O O O O O O Si O O O O O O O Si O O Si O Si Si O O Si O O O Hf Hf O Hf Hf O Hf Hf O O O O O O Hf O O O O O O O O O Hf Hf O O O Hf Hf O O O Hf O O O O Hf O Hf O O Hf Hf O Hf Hf Hf Hf O O O O O Hf O Hf O O O O O Hf O O O Hf Tb Ba Ba O Ba Ba O Tb O O O O O Ba O O Ba", "tags": "10101111000111100010000110110000000110011110001110101001110001100001000111221222111212212211122122212112111212222121112212112121112222112121112211111111111111111", "positions_angstrom": [[9.232, 3.43, 11.538], [3.743, 7.962, 6.364], [7.499, 6.937, 12.808], [6.683, 7.696, 8.259], [8.924, 6.338, 12.179], [1.23, 7.719, 9.769], [7.516, 0.987, 11.423], [2.726, 5.64, 9.429], [7.82, 4.75, 7.417], [2.595, 2.684, 7.693], [5.491, 1.182, 6.53], [0.697, 9.832, 12.817], [5.569, 5.038, 12.666], [6.408, 1.398, 12.572], [9.668, 2.96, 12.991], [7.615, 5.301, 8.935], [2.109, 6.927, 8.673], [10.08, 1.79, 8.529], [6.112, 6.726, 10.655], [6.416, 6.373, 9.143], [4.412, 10.348, 8.492], [3.906, 3.559, 8.012], [4.159, 0.345, 6.956], [8.755, 0.236, 12.145], [6.664, 10.321, 10.577], [9.396, 4.462, 7.253], [4.222, 2.772, 12.823], [4.373, 0.94, 10.893], [6.806, 7.455, 6.647], [1.114, 6.364, 7.541], [6.284, 1.548, 9.026], [2.072, 2.208, 9.129], [2.573, 7.153, 5.512], [4.028, 4.717, 9.133], [5.128, 5.672, 8.48], [10.46, 3.56, 10.416], [10.122, 8.114, 9.776], [6.64, 1.864, 7.461], [7.368, 5.939, 6.391], [2.826, 4.888, 12.532], [0.19, 9.499, 14.396], [9.983, 6.389, 13.356], [10.283, -0.023, 11.649], [9.496, 8.738, 6.719], [3.752, 9.564, 6.064], [1.523, 3.654, 7.02], [4.72, 1.263, 12.474], [0.564, 2.208, 9.754], [4.463, 4.06, 10.529], [0.493, 5.216, 5.324], [10.114, 9.604, 10.325], [6.892, 3.44, 7.184], [0.4, 0.36, 15.236], [9.544, 8.254, 8.28], [1.056, 6.641, 5.949], [9.348, 7.16, 10.803], [0.624, 1.237, 11.069], [1.126, 8.252, 14.92], [3.296, 7.754, 7.928], [2.926, 1.389, 6.802], [8.011, 1.134, 7.064], [4.191, 0.245, 13.526], [4.211, 4.261, 12.136], [10.473, 7.84, 5.766], [5.292, 7.533, 6.031], [9.605, 1.288, 7.035], [10.063, 10.273, 6.654], [5.357, 0.436, 9.721], [0.107, 3.94, 6.316], [7.954, 8.522, 6.177], [10.096, 2.412, 5.927], [5.974, 6.588, 12.272], [9.384, 2.63, 16.218], [8.456, 0.445, 18.588], [1.949, 3.524, 22.655], [8.669, 0.023, 24.037], [1.887, 2.325, 19.012], [4.667, 7.028, 22.462], [3.422, 0.025, 24.046], [6.083, 1.774, 22.936], [6.878, 8.094, 16.164], [9.57, 0.73, 16.791], [1.862, 9.66, 19.303], [9.92, 3.527, 22.451], [0.83, 1.724, 20.754], [9.918, 0.026, 22.455], [4.718, 1.778, 24.413], [6.073, 8.675, 20.809], [4.668, 0.029, 22.459], [0.836, 5.275, 22.937], [1.505, 8.349, 17.902], [8.044, 8.293, 19.003], [8.722, 2.501, 20.266], [9.917, 7.026, 22.452], [1.948, 7.027, 22.657], [5.955, 6.514, 18.484], [9.966, 1.778, 24.411], [7.526, 8.776, 24.461], [7.525, 5.271, 24.466], [7.226, 9.574, 17.608], [6.083, 8.775, 22.939], [3.489, 3.551, 18.914], [5.188, 4.318, 16.49], [2.275, 1.775, 24.472], [9.917, 7.777, 18.581], [9.608, 0.759, 20.231], [5.541, 10.092, 18.39], [2.276, 8.776, 24.471], [0.094, 9.108, 20.113], [3.42, 7.025, 24.048], [7.198, 0.025, 22.645], [4.668, 3.532, 22.461], [1.948, 0.025, 22.658], [3.133, 0.755, 19.31], [0.835, 1.775, 22.94], [5.835, 1.413, 20.774], [5.873, 6.323, 16.555], [4.005, 6.99, 15.963], [9.967, 8.771, 24.411], [8.672, 7.021, 24.038], [9.761, 4.286, 20.427], [7.524, 1.772, 24.46], [4.844, -0.225, 20.262], [7.001, 6.949, 20.179], [0.834, 8.774, 22.94], [2.064, 7.028, 16.413], [7.198, 3.525, 22.646], [3.242, 8.827, 20.332], [2.51, 5.844, 17.975], [9.434, 8.973, 17.027], [7.194, 7.023, 22.653], [3.42, 3.525, 24.048], [9.967, 5.272, 24.408], [8.671, 3.522, 24.036], [0.903, 5.212, 20.877], [0.488, 0.767, 18.431], [4.718, 5.276, 24.423], [1.922, 2.785, 16.926], [2.275, 5.276, 24.468], [3.285, 4.292, 17.049], [0.266, 3.662, 18.837], [6.138, 5.309, 20.836], [4.72, 8.778, 24.417], [6.081, 5.273, 22.944], [0.105, 4.275, 16.833], [1.525, 2.62, 13.941], [3.381, 6.068, 20.41], [7.584, 5.527, 15.756], [7.294, 3.163, 14.819], [6.456, 9.463, 14.033], [10.342, 6.47, 17.01], [8.986, 7.209, 15.364], [7.65, 0.424, 16.105], [8.151, 2.358, 10.842], [4.933, 7.624, 12.836], [1.86, 5.097, 15.586], [9.161, 9.068, 14.241], [2.321, 7.308, 12.715], [8.502, 4.872, 11.626], [8.848, 5.954, 19.675], [6.237, 3.234, 19.318]]}, "notes_on_the_results": {"known_limit": "Where our DFT code holds a lanthanide's 4f shell in the core, it uses pslibrary's PAW files with an added f projector. That projector was set by agreement with VASP, so a repeat in VASP isn't wholly independent. "}, "run_times": ["melt and quench of 2 cells with the learned potential PET-MAD, 64 runs (161 atoms): 2,252 to 5,806 s each on 4 vCPUs (AMD EPYC, Intel Xeon).", "r²SCAN relaxation in our DFT code, 127 runs (161 atoms): 147 to 1,047 s each on 16 vCPUs (AMD EPYC, Intel Xeon).", "HSE06 single point in our DFT code, 4 runs (161 atoms): 501 to 868 s each on 16 vCPUs (AMD EPYC, Intel Xeon)."]}